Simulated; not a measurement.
{"formula": "C11H10ClCuN3O2", "space_group": "P-1", "property": "effective masses", "method": {"name": "r²SCAN+rVV10 without spin–orbit coupling or phonons, as the bare bands' conductivity masses, averaged over each edge's carriers at 300 K", "program": "The DFT code and BoltzTraP2 26.3.1"}, "notes": ["A carrier's mass is the harmonic mean over directions.", "The distance to the next band is the least at one k-point, among the states within 0.1 eV of the edge.", "A density-of-states mass is that of one band with both spins which would hold as many carriers.", "The moments are held in their order, which a real crystal may have lost at 300 K. Another order, even of nearly the same energy, can halve or double a heavy mass.", "Values are capped at 50 mₑ. A heavier mass is only rough, and the interpolation's noise can make it far too light.", "Coordinates of k are in the reciprocal axes of the conventional cell.", "The remaining notes are on the crystal's structure and ground state.", "r²SCAN binds monovalent Cu in oxides too weakly against divalent Cu and the metal, by about 0.1 eV for each Cu atom in our test against measurement. So it makes Cu₂O unstable against CuO and Cu, though the real one is stable. r²SCAN binds monovalent Cu in halides too weakly against divalent Cu and the metal, by 0.3 to 0.5 eV for each Cu atom in our tests against measurement. So it makes the real CuCl, CuBr and CuI unstable, and halides with less Cu too stable.", "Without a U, the gap in r²SCAN+rVV10 of a compound with moments on an open d shell can be several times too narrow.", "r²SCAN+rVV10 can choose the wrong magnetic order, or give one to a crystal that really has none."], "caution": "Some of these results are doubtful; see the notes after them.", "structure": {"cell": {"a": 6.991, "b": 8.94, "c": 9.655, "alpha": 72.07, "beta": 82.18, "gamma": 74.12}, "sites": [["Cu", "2i", 0.1464, 0.1932, 0.2803], ["C", "2i", 0.0105, 0.2875, 0.538], ["C", "2i", 0.0132, 0.7147, 0.3178], ["C", "2i", 0.0825, 0.1451, 0.7845], ["C", "2i", 0.0936, 0.6385, 0.8917], ["C", "2i", 0.1979, 0.0161, 0.7384], ["C", "2i", 0.2165, 0.0274, 0.5889], ["C", "2i", 0.356, 0.9343, 0.1653], ["C", "2i", 0.3766, 0.8639, 0.4157], ["C", "2i", 0.4595, 0.3303, 0.7143], ["C", "2i", 0.4692, 0.7849, 0.1569], ["C", "2i", 0.4949, 0.709, 0.4151], ["O", "2i", 0.0445, 0.2513, 0.075], ["O", "2i", 0.1016, 0.6223, 0.7652], ["N", "2i", 0.1228, 0.1614, 0.4908], ["N", "2i", 0.3093, 0.9748, 0.2919], ["N", "2i", 0.3346, 0.8963, 0.5479], ["H", "2i", 0.0609, 0.6085, 0.5467], ["H", "2i", 0.0658, 0.1404, 0.8988], ["H", "2i", 0.1056, 0.6108, 0.2853], ["H", "2i", 0.2038, 0.5584, 0.9704], ["H", "2i", 0.277, 0.9056, 0.8132], ["H", "2i", 0.2974, 0.0294, 0.0698], ["H", "2i", 0.3678, 0.4485, 0.7175], ["H", "2i", 0.4065, 0.805, 0.6326], ["H", "2i", 0.4516, 0.375, 0.4821], ["H", "2i", 0.5016, 0.7573, 0.0531], ["Cl", "2i", 0.3958, 0.3556, 0.2021]], "relaxed_in": "r²SCAN+rVV10", "starting_structure": "a measured one from the Crystallography Open Database"}, "values": {"electron_mass_mₑ": "over 50", "electron_masses_by_direction_mₑ": {"at 16° from [1−10]": "over 50", "at 16° from the normal to the ab plane": "over 50", "at 16° from [110]": "over 50"}, "electron_density_of_states_mass_mₑ": 15, "effective_density_of_conduction_states_at_300_K_per_cm3": 1.4e+21, "conduction_bottom_at": "zone-boundary point k = (0.5, 0, 0.5)", "distance_to_the_next_conduction_band_of_its_spin_eV": 0.0, "distance_to_the_conduction_bottom_of_the_other_spin_eV": 1.55, "hole_mass_mₑ": 9.8, "hole_masses_by_direction_mₑ": {"at 19° from b": 7.7, "at 20° from the normal to the bc plane": 9.8, "at 4° from the normal to the ab plane": 13}, "hole_density_of_states_mass_mₑ": 4.9, "effective_density_of_valence_states_at_300_K_per_cm3": 2.7e+20, "valence_top_at": "zone-boundary point k = (0.5, 0.5, 0)", "distance_to_the_next_valence_band_of_its_spin_eV": 0.01, "distance_to_the_valence_top_of_the_other_spin_eV": 0.17}, "ground_state": {"method": "r²SCAN+rVV10", "program": "dft", "energy_above_hull_meV_per_atom": 224, "magnetic_order": "ferromagnetic", "kind_of_order_is_decided_in_this_method": false}, "notes_on_the_results": {"notes": ["Electrons, whose edge lies at the zone-boundary point k = (0.5, 0, 0.5): 58 mₑ at 16° from [1−10], 160 at 16° from the normal to the ab plane and 840 at 16° from [110], with a harmonic mean of 120. Their density-of-states mass, that of one band with both spins which would hold as many carriers as all their valleys do, is 14.9 mₑ. At the edge's own wavevector, the next band of its spin lies 0.03 eV higher. Among the states within 0.1 eV of the edge, that vertical distance falls to zero. The other spin's edge lies about 1.55 eV higher.", "The gap of these bands, 1.34 eV, is well under HSE06's, 3.03, but HSE06 can overstate the gaps of such compounds, so either may be the nearer.", "The remaining notes are on the crystal's structure and ground state.", "Its volume ends 7% smaller than in the measured structure from which it began. The calculation leaves out thermal and zero-point expansion.", "The magnetic order is undecided, since the lowest states are too close to rank with confidence.", "The gap depends on the order: in r²SCAN+rVV10 and on the same k-points, another state, with opposed spins and no net moment, has a gap that is 0.07 eV wider."], "on_the_method": {"known_error": "We have no test on magnets or on crystals of molecules or on bands as narrow as its electrons' and holes', whose masses depend strongly on the functional, and whose real carriers often hop as small polarons."}}, "run_times": {"this_property": ["r²SCAN+rVV10 single point with band energies, 4 runs (56 atoms, 80 k-points, spin-polarised): from 44 s (bands at 52 k-points) to 2.4 min (bands at 320 k-points) on 16 vCPUs (AMD EPYC), summing to 6.8 min.", "BoltzTraP2, band interpolation and Boltzmann transport (56 atoms, 10 bands, 311 irreducible k-points): 3 s on 4 vCPUs (Intel Xeon).", "Together these used 1.8 vCPU-hours."]}}